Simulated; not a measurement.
{"formula": "La2Ni4AlGe3", "space_group": "P-4m2", "property": "plasma frequency and Fermi velocity", "method": {"name": "r²SCAN", "program": "The DFT code and BoltzTraP2 26.3.1", "known_error": "In our tests on 28 metals, its plasma frequencies missed the measured ones by 13% in the median and were mostly too high, most of all in the magnets Fe and FeSn, at 1.7 and 2.6 times the measured."}, "notes": ["BoltzTraP2 interpolated the bands from 765 irreducible k-points. The sums over the Fermi surface are at 300 K, without spin–orbit coupling. The plasma frequency is Drude's, unscreened. All electrons are taken to have one mean free path λ, which isn't calculated. Correlations that make electrons heavier are left out."], "values": {"plasma_frequency_eV": 3.85, "rms_fermi_velocity_1e5_m_per_s": 3.7, "resistivity_times_mean_free_path_1e-16_ohm_m2": 13.4, "lowest_plasma_frequency_eV": 2.49, "highest_plasma_frequency_eV": 4.37, "resistivity_times_mean_free_path_along_best_axis_1e-16_ohm_m2": 10.4, "resistivity_times_mean_free_path_along_worst_axis_1e-16_ohm_m2": 32.1}, "structure": {"cell": {"a": 4.161, "c": 9.884}, "sites": [["La", "2g", 0, 0.5, 0.2468], ["Ni", "1a", 0, 0, 0], ["Ni", "1b", 0.5, 0.5, 0], ["Ni", "2g", 0, 0.5, 0.6299], ["Al", "1c", 0.5, 0.5, 0.5], ["Ge", "1d", 0, 0, 0.5], ["Ge", "2g", 0, 0.5, 0.8767]], "relaxed_in": "r²SCAN", "starting_structure": "a calculated one from the Alexandria database"}, "ground_state": {"method": "r²SCAN", "program": "dft", "energy_above_hull_meV_per_atom": 28, "magnetic_order": "none"}, "notes_on_the_results": {"notes": ["The plasma frequency is 4.37 eV in the ab plane and 2.49 along c, with a root mean square of 3.85. On their own k-mesh, these sums have 0.71 states per eV and atom at the Fermi level.", "The resistivity times λ is 10.4 × 10⁻¹⁶ Ω m² in the ab plane and 32.1 along c, with a harmonic mean of 13.4."]}, "run_times": {"this_property": ["r²SCAN single point with band energies (10 atoms, 256 k-points, bands at 56 k-points): 28 s on 4 vCPUs (AMD EPYC).", "r²SCAN single point with band energies, 6 runs (10 atoms, 256 k-points): from 13 s (bands at 126 k-points) to 30 s (bands at 765 k-points) on 16 vCPUs (AMD EPYC), summing to 2.5 min.", "BoltzTraP2, band interpolation and Boltzmann transport, 4 runs (10 atoms, 8 bands): from 4 s (56 irreducible k-points) to 6 s (765 irreducible k-points) on 4 vCPUs (AMD EPYC), summing to 21 s.", "Together these used 43 vCPU-minutes."]}}